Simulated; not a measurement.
{"formula": "C26H18Br2Cl2CuN4O6S2", "space_group": "P-1", "property": "effective masses", "method": {"name": "r²SCAN+rVV10 without spin–orbit coupling or phonons, as the bare bands' conductivity masses, averaged over each edge's carriers at 300 K", "program": "The DFT code and BoltzTraP2 26.3.1"}, "notes": ["A carrier's mass is the harmonic mean over directions.", "The distance to the next band is the least at one k-point, among the states within 0.1 eV of the edge.", "A density-of-states mass is that of one band with both spins which would hold as many carriers.", "The moments are held in their order, which a real crystal may have lost at 300 K. Another order, even of nearly the same energy, can halve or double a heavy mass.", "Values are capped at 50 mₑ. A heavier mass is only rough, and the interpolation's noise can make it far too light.", "Coordinates of k are in the reciprocal axes of the conventional cell.", "The remaining notes are on the crystal's structure and ground state.", "Without a U, the gap in r²SCAN+rVV10 of a compound with moments on an open d shell can be several times too narrow.", "r²SCAN+rVV10 can choose the wrong magnetic order, or give one to a crystal that really has none."], "caution": "Some of these results are doubtful; see the notes after them.", "structure": {"cell": {"a": 7.886, "b": 8.114, "c": 11.703, "alpha": 95.5, "beta": 90.03, "gamma": 113.87}, "sites": [["N", "2i", 0.2381, 0.2049, 0.9897], ["N", "2i", 0.2884, 0.2695, 0.8812], ["H", "2i", 0.0754, 0.4052, 0.3567], ["H", "2i", 0.087, 0.5565, 0.1822], ["H", "2i", 0.1388, 0.6074, 0.9833], ["H", "2i", 0.1495, 0.912, 0.6338], ["H", "2i", 0.1656, 0.2335, 0.8346], ["H", "2i", 0.362, 0.919, 0.974], ["H", "2i", 0.3678, 0.1015, 0.495], ["H", "2i", 0.3927, 0.5406, 0.762], ["H", "2i", 0.4926, 0.3935, 0.0525], ["Cu", "1a", 0, 0, 0], ["C", "2i", 0.0142, 0.5813, 0.8142], ["C", "2i", 0.0199, 0.6668, 0.7157], ["C", "2i", 0.1384, 0.6723, 0.9066], ["C", "2i", 0.1463, 0.8439, 0.7095], ["C", "2i", 0.2109, 0.0645, 0.2155], ["C", "2i", 0.2233, 0.0247, 0.3299], ["C", "2i", 0.266, 0.8496, 0.9019], ["C", "2i", 0.2683, 0.9337, 0.8032], ["C", "2i", 0.3554, 0.2264, 0.1842], ["C", "2i", 0.3643, 0.134, 0.4077], ["C", "2i", 0.3659, 0.2806, 0.0713], ["C", "2i", 0.4969, 0.7085, 0.6267], ["C", "2i", 0.4996, 0.3376, 0.264], ["O", "2i", 0.0749, 0.9574, 0.1461], ["O", "2i", 0.4178, 0.223, 0.6928], ["O", "2i", 0.4236, 0.7915, 0.1258], ["S", "2i", 0.4101, 0.1656, 0.8054], ["Br", "2i", 0.0316, 0.8144, 0.3769], ["Cl", "2i", 0.3194, 0.5722, 0.5287]], "relaxed_in": "r²SCAN+rVV10", "starting_structure": "a measured one from the Crystallography Open Database"}, "values": {"electron_mass_mₑ": 11, "electron_masses_by_direction_mₑ": {"along [110]": 3.7, "at 6° from the normal to the ab plane": "over 50", "at 6° from [1−10]": "over 50"}, "electron_density_of_states_mass_mₑ": 6.2, "effective_density_of_conduction_states_at_300_K_per_cm3": 3.8e+20, "conduction_bottom_at": "zone-boundary point k = (0, 0, 0.5)", "distance_to_the_next_conduction_band_of_its_spin_eV": 0.57, "distance_to_the_conduction_bottom_of_the_other_spin_eV": 0.64, "hole_mass_mₑ": 4.7, "hole_masses_by_direction_mₑ": {"at 11° from [111]": 2.0, "at 9° from [11−1]": 8.2, "at 10° from [1−10]": 49}, "hole_density_of_states_mass_mₑ": 5.6, "effective_density_of_valence_states_at_300_K_per_cm3": 3.3e+20, "valence_top_at": "zone-boundary point k = (0.5, 0, −0.5)", "distance_to_the_next_valence_band_of_its_spin_eV": 0.13, "distance_to_the_valence_top_of_the_other_spin_eV": 0.03}, "ground_state": {"method": "r²SCAN+rVV10", "program": "dft", "energy_above_hull_meV_per_atom": 362, "magnetic_order": "ferromagnetic", "kind_of_order_is_decided_in_this_method": false}, "notes_on_the_results": {"notes": ["Electrons, whose edge lies at the zone-boundary point k = (0, 0, 0.5): 3.74 mₑ along [110], 200 at 6° from the normal to the ab plane and 510 at 6° from [1−10], with a harmonic mean of 10.9. Their density-of-states mass, that of one band with both spins which would hold as many carriers as all their valleys do, is 6.16 mₑ. At the edge's own wavevector, the next band of its spin lies 0.78 eV higher. Among the states within 0.1 eV of the edge, that vertical distance falls to about 0.57 eV. The other spin's edge lies about 0.64 eV higher.", "HSE06 puts the conduction bottom at zone-boundary point k = (0.5, 0, 0), so the electrons' masses may differ from these.", "HSE06 puts the valence top near k = (−0.37, 0.33, 0.08), so the holes' masses may differ from these.", "The gap of these bands, 1.47 eV, is well under HSE06's, 2.92, but HSE06 can overstate the gaps of such compounds, so either may be the nearer.", "The remaining notes are on the crystal's structure and ground state.", "The magnetic order is undecided, since the lowest states are too close to rank with confidence. The spins lie 7.9 Å or more apart and hardly couple, so they would be paramagnetic at all but the lowest temperatures.", "The gap depends on the order: in r²SCAN+rVV10 and on the same k-points, another state, with opposed spins and no net moment, has a gap that is 0.08 eV wider."], "on_the_method": {"known_error": "We have no test on magnets or on crystals of molecules or on bands as narrow as its electrons' and holes', whose masses depend strongly on the functional, and whose real carriers often hop as small polarons."}}, "run_times": {"this_property": ["r²SCAN+rVV10 single point with band energies, 7 runs (61 atoms, 80 k-points, spin-polarised): from 39 s (bands at 1 k-point) to 5.9 min (bands at 320 k-points) on 16 vCPUs, summing to 23 min.", "BoltzTraP2, band interpolation and Boltzmann transport (61 atoms, 6 bands, 607 irreducible k-points): 19 s on 4 vCPUs (AMD EPYC).", "Together these used 6.2 vCPU-hours."]}}